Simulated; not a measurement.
{"formula": "Na2AlF6", "space_group": "P2_1/c", "property": "relaxed structure and formation energy", "method": {"name": "r²SCAN", "program": "dft", "known_error": "On oxides and halides in our tests, it missed measured formation enthalpies by 0.07 eV per atom and volumes by 1% on average. Its competing phases and elements may have used any of our builds. Put on one zero, their energies agreed within 0.13 meV per atom in nine of ten, but about one magnetic run in fifty ended in another state."}, "notes": ["The hull is built from a list of measured and predicted phases of these elements, in the same method. Most of those were relaxed by a learned potential and then loosely by DFT, which in a few left the potential's cell as it was.", "A label such as F1 counts that element's sites, in the structure's order.", "The formation energy is relative to bcc Na, fcc Al and F₂ molecules.", "Our list of phases has no other structure of this formula, so none was compared.", "r²SCAN can give a metal moments that are too large, or that the real one lacks, and can choose the wrong order."], "caution": "Some of these results are doubtful; see the notes after them.", "structure": {"cell": {"a": 5.476, "b": 5.731, "c": 8.782, "beta": 120.14}, "sites": [["Na", "4e", 0.3182, 0.0853, 0.7702], ["Al", "2a", 0, 0, 0], ["F", "4e", 0.0451, 0.0822, 0.2083], ["F", "4e", 0.2201, 0.7534, 0.5956], ["F", "4e", 0.3123, 0.1625, 0.0498]], "relaxed_in": "r²SCAN", "before_relaxation": {"source": "a calculated one from the Alexandria database", "space_group": "P2_1/c", "cell": {"a": 5.577, "b": 5.886, "c": 8.947, "beta": 121}, "sites": [["Na", "4e", 0.3076, 0.0792, 0.7652], ["Al", "2a", 0, 0, 0], ["F", "4e", 0.0512, 0.0816, 0.2087], ["F", "4e", 0.2228, 0.7485, 0.5963], ["F", "4e", 0.3107, 0.1617, 0.0489]]}}, "values": {"formation_energy_eV_per_atom": -2.991, "energy_above_hull_meV_per_atom": 111, "cohesive_energy_eV_per_atom": 4.22, "band_gap_eV": 0.0, "states_at_fermi_level_per_eV_per_atom": 0.69, "unenhanced_sommerfeld_coefficient_mJ_per_K2_per_mol_of_atoms": 1.62, "density_g_per_cm3": 2.61, "volume_Å3_per_atom": 13.24, "magnetic_order": "ferromagnetic", "kind_of_order_is_decided_in_this_method": false, "net_moment_μB_per_formula_unit": 1.0, "dimensions_of_bonding": 3, "is_polar": false, "nearest_neighbours_Å": {"Al–F": 1.78, "Na–F": 2.3}, "neighbours": {"Na": "7 F at 2.30 to 2.51 Å", "Al": "6 F (2 at 1.78 and 4 at 1.80 Å) [AlF₆ octahedron]", "F1": "1 Al at 1.78 Å and 2 Na at 2.30 and 2.31 Å", "F2": "1 Al at 1.80 Å and 2 Na at 2.33 and 2.39 Å", "F3": "1 Al at 1.80 Å and 3 Na (1 at 2.32, 1 at 2.40 and 1 at 2.51 Å)"}, "shortest_distances_of_other_pairs_Å": {"Na–Al": 3.19, "Na–Na": 3.61}, "lowest_mixture_of_other_formulas": [{"formula": "Na5Al3F14", "space_group": "P4/mnc", "share_of_atoms": 0.611, "formation_energy_eV_per_atom": -3.521, "structure_is_from": "the Materials Project"}, {"formula": "Na3AlF6", "space_group": "P2_1/c", "share_of_atoms": 0.278, "formation_energy_eV_per_atom": -3.403, "structure_is_from": "the Materials Project"}, {"formula": "F2", "space_group": "C2/c", "share_of_atoms": 0.111, "formation_energy_eV_per_atom": -0.048, "structure_is_from": "the Materials Project"}], "energy_above_that_mixture_meV_per_atom": 111}, "notes_on_the_results": {"notes": ["DFT reaches this structure both by itself and after a learned potential has taken the relaxation's first steps. No distortion of lower symmetry was looked for, except any that an order of spins or orbitals brings, so the crystal may be unstable against one.", "The states at the Fermi level are averaged over about 0.1 eV. Its bands overlap so little that this average may be what gives it most of them, so they and the Sommerfeld coefficient are only rough.", "Through its 7 F, Na shares edges with 3 Na and 3 Al, and corners with 4 Na and 1 Al. Through its 6 F, Al shares edges with 6 Na, and corners with 2 Na.", "The magnetic order is undecided, since the lowest states are too close to rank with confidence.", "Any gap is under 0.05 eV, as the valence and conduction bands touch or nearly do. They are at most 0.01 eV apart. The crystal's carriers and moments are those of holes in its anions' p bands. A functional without exact exchange spreads such holes too far, and so can a hybrid on the same symmetric structure. A real crystal would probably trap them, on single anions or in bonds between two, and not be a magnetic metal."]}, "run_times": {"relaxation_and_ground_state": ["The learned potential PET-MAD, first guess at the structure, which DFT may not use (18 atoms): 17 s on 4 vCPUs (AMD EPYC).", "r²SCAN single point, 3 runs (18 atoms): from 21 s (40 k-points, spin-polarised) to 29 s (36 k-points, spin-polarised) on 4 vCPUs (Intel Xeon), summing to 73 s.", "r²SCAN single point, 56 runs (spin-polarised): from 7 s (36 atoms, 60 k-points, light settings) to 1.9 min (18 atoms, 120 k-points, light settings) on 16 vCPUs, summing to 25 min.", "r²SCAN relaxation, 3 runs (spin-polarised): from 13 s (18 atoms, 60 k-points, 5 steps) to 35 s (18 atoms, 168 k-points, 7 steps) on 16 vCPUs, summing to 82 s.", "r²SCAN single point with band energies, 2 runs (18 atoms, 400 k-points, spin-polarised): 32 s (bands at 10 k-points) and 37 s (bands at 273 k-points) on 16 vCPUs (Intel Xeon).", "Together these used 7.6 vCPU-hours."]}}